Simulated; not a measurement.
{"formula": "PdThTe2", "space_group": "P3m1", "property": "electric field gradients and quadrupole couplings", "method": {"name": "r²SCAN+rVV10", "program": "dft", "known_error": "In our tests on 74 crystals, 83 quadrupole couplings of various elements lay typically 10% from the measured ones, and within 25% four times in five, though small ones can be far off."}, "notes": ["The gradients are for atoms at rest. Vzz is the tensor's principal value of largest size. A coupling is the size of eQVzz/h, for the isotope's tabulated quadrupole moment Q (Stone, IAEA, INDC(NDS)-0833, 2021). A site's number counts its element's sites in the structure's order.", "Spin–orbit coupling is left out, which can move the gradients at and beside Th and Te. In our tests it moved some heavy elements' by next to nothing, and Bi's in Bi₂Se₃ by over half.", "We haven't compared a gradient at Th with measurement, so the known error doesn't cover it.", "The remaining notes are on the crystal's structure and ground state.", "Without spin–orbit coupling, a narrow gap in r²SCAN+rVV10 of a compound of Sb, Te, Hg or Tl can be too wide as well as too narrow."], "structure": {"cell": {"a": 4.629, "c": 6.963}, "sites": [["Pd", "1a", 0, 0, 0], ["Th", "1b", "1/3", "2/3", 0.1722], ["Te", "1a", 0, 0, 0.4145], ["Te", "1c", "2/3", "1/3", 0.8762]], "relaxed_in": "r²SCAN+rVV10", "starting_structure": "a calculated one from the Alexandria database"}, "values": {"sites": {"Pd": {"Vzz_1e21_V_per_m2": null}, "Th": {"Vzz_1e21_V_per_m2": 14.9, "asymmetry": 0.0, "Vzz_axis": "along c", "isotope": "229Th", "quadrupole_coupling_size_MHz": 1119, "highest_NQR_line_MHz": 336}, "Te1": {"Vzz_1e21_V_per_m2": 23.7, "asymmetry": 0.0}, "Te2": {"Vzz_1e21_V_per_m2": -23.6, "asymmetry": 0.0}}}, "ground_state": {"method": "r²SCAN+rVV10", "program": "dft", "energy_above_hull_meV_per_atom": 45, "magnetic_order": "none"}, "notes_on_the_results": {"notes": ["In 10²¹ V/m², Vzz comes out as −3.6 (asymmetry 0.00) at Pd. That isn't given as a value, since it's what is left of large parts that cancel, on which our codes have disagreed.", "The remaining notes are on the crystal's structure and ground state.", "The crystal's relaxation began in space group Cm with 4 atoms in the primitive cell, and ended within 0.03 Å of the higher symmetry of space group P3m1."]}, "run_times": {"this_property": ["r²SCAN+rVV10 single point with electric field gradients (4 atoms, 320 k-points): 39 s on 4 vCPUs (Intel Xeon)."]}}